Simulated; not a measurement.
{"formula": "Cr3CoPd12", "space_group": "P4/mmm", "property": "altermagnetism and spin splitting", "method": {"name": "r²SCAN", "program": "dft", "known_error": "Its classing of a given order agreed with a second analysis for all 137 antiferromagnets in our tests, so it is as sure as the calculated order and structure."}, "notes": ["The remaining notes are on the crystal's structure and ground state.", "r²SCAN puts the magnetic metals Cr, Fe and Co too low in energy beside many of their compounds, so one that has been made can seem unstable, most of all where that element is among its competing phases.", "r²SCAN can give a metal moments that are too large, or that the real one lacks, and can choose the wrong order."], "values": {"is_altermagnet": false, "largest_spin_moment_within_a_sphere_μB": 3.44}, "structure": {"cell": {"a": 3.898, "c": 15.4}, "sites": [["Cr", "1a", 0, 0, 0], ["Cr", "2g", 0, 0, 0.2531], ["Co", "1b", 0, 0, 0.5], ["Pd", "1c", 0.5, 0.5, 0], ["Pd", "1d", 0.5, 0.5, 0.5], ["Pd", "2h", 0.5, 0.5, 0.2524], ["Pd", "4i", 0, 0.5, 0.1264], ["Pd", "4i", 0, 0.5, 0.3783]], "relaxed_in": "r²SCAN", "starting_structure": "a calculated one from the Alexandria database"}, "ground_state": {"method": "r²SCAN", "program": "dft", "energy_above_hull_meV_per_atom": 11, "magnetic_order": "antiferromagnetic"}, "notes_on_the_results": {"notes": ["In the calculated order, spins are parallel out to 3.80 Å, and opposed in all of the Co–Co pairs at 3.90 Å and in all of the Cr1–Cr1 pairs at 3.90 Å. An element's sites are numbered as they come in the structure. The real crystal's pattern can be another.", "It isn't an altermagnet, since a translation takes one spin's atoms to the other's, which makes the two spins' bands the same at every k-point. None of the orders that were searched is one."]}}